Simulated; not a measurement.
{"formula": "VAuGa", "space_group": "P4/nmm", "property": "surface energy and work function", "of": {"face": "(1 0 1)", "termination": "Au, with V at 0.14 Å beneath it as cut"}, "method": {"name": "r²SCAN on a slab", "program": "dft", "known_error": "In our r²SCAN tests on four faces of Fe and Ni, work functions were 0.25 to 1.0 eV too low, and Fe's mean surface energy matched measurement; other magnets' are untested."}, "notes": ["The slab was started in the crystal's magnetic order, and no other was tried at the face.", "The surface stress is rough: in our test on one face of a metal, it went from 0.8 to 1.9 N/m with the mesh and the thickness.", "The moments are sizes, for each element's outermost atoms, however deep those lie. Each is within a sphere whose radius is about 0.4 of its atom's shortest bond, so a change in that bond at the face changes the value by that alone.", "The cut breaks 13.0 Au–Au (3.04 to 3.21 Å), 13.0 Au–Ga (2.69 Å), 13.0 V–Ga (2.70 Å), 13.0 V–V (2.57 to 3.21 Å) and 6.5 V–Au (2.90 Å) bonds per nm², for the two new faces together.", "The slab is bare and stoichiometric. A learned potential (PET-OMat) chose its cut and starting positions, from which r²SCAN relaxed it. A reconstruction may have been missed, and no other thickness was tried.", "The values leave out spin–orbit coupling."], "caution": "The crystal's structure or ground state is in some doubt; see the notes after the results.", "values": {"surface_energy_J_per_m2": 1.57, "work_function_eV": 3.91, "tensile_surface_stress_averaged_over_directions_N_per_m": 0.5, "outer_atoms_move_out_from_slab_middle_A": {"Au": -0.37}, "moment_within_spheres_of_topmost_atoms_μB": {"V": 2.07}, "their_moment_within_spheres_in_the_crystal_μB": {"V": 1.36}}, "structure": {"origin_choice": 2, "cell": {"a": 3.209, "c": 9.017}, "sites": [["V", "2c", 0.25, 0.25, 0.0664], ["Au", "2c", 0.25, 0.25, 0.3876], ["Ga", "2c", 0.25, 0.25, 0.7721]], "relaxed_in": "r²SCAN", "starting_structure": "a calculated one from the Alexandria database", "slab": {"atoms": 24, "thickness_A": 12.1, "surface_cell": {"a": 3.21, "b": 9.57, "gamma": 90.0}}}, "ground_state": {"method": "r²SCAN", "program": "dft", "energy_above_hull_meV_per_atom": 40, "magnetic_order": "antiferromagnetic"}, "notes_on_the_results": {"notes": ["Another cut of this face gives 1.44 J/m².", "The remaining notes are on the crystal's structure and ground state.", "Only some starts reach its moments, and DFT often gives such a metal moments that the real one lacks, so this one's may not be real.", "Against the structure on which the magnetic orders were first compared, the lowest one's relaxation strains the crystal by up to 1.2%."]}, "run_times": {"this_property": ["The learned potential PET-OMat, first guess at the structure, which DFT may not use (6 atoms): 8 s on 4 vCPUs (AMD EPYC).", "The learned potential PET-OMat, screening and relaxations of candidate slabs, 3 runs (at most 96 atoms): from 32 s (1 face) to 2.1 min (14 faces) on 16 vCPUs, summing to 3.5 min.", "r²SCAN relaxation in a fixed cell, 5 runs (spin-polarised, cell with vacuum): from 16 s (12 atoms, 144 k-points, 5 steps) to 4.5 min (48 atoms, 24 k-points, 5 steps) on 16 vCPUs (Intel Xeon), summing to 13 min.", "r²SCAN single point, 9 runs (spin-polarised): from 25 s (6 atoms, 2,244 k-points) to 3.8 min (48 atoms, 54 k-points, cell with vacuum) on 16 vCPUs, summing to 13 min.", "Together these used 8.0 vCPU-hours.", "These runs were for 5 cuts of its faces together."]}}